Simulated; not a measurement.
{"formula": "Pu3Cl7F", "space_group": "Cm", "property": "band gap", "method": {"name": "HSE06, without phonons or spin–orbit coupling", "program": "dft", "known_error": "We have no test on such magnets, and in our tests on four magnetic dioxides of actinides HSE06 missed the measured gap by 0.3 eV on average."}, "notes": ["The least direct gap is taken within one spin.", "HSE06's band edges were sought on its k-mesh, at points where the ground state's bands lie at or near their edges, and where its own levels pointed to a narrower gap. So a place that symmetry doesn't fix is usually taken from those bands, and is only rough.", "HSE06 with spin–orbit coupling isn't set up here for magnets.", "Spin–orbit coupling, which is left out, splits a partly filled f shell, and may change this gap markedly.", "Coordinates of k are in the reciprocal axes of the conventional cell.", "The remaining notes are on the crystal's structure and ground state.", "A partly filled 5f shell has several states in r²SCAN, and a calculation can end in one that is up to 0.1 eV per atom above the lowest, with another gap and another ranking of the magnetic orders. In our tests, r²SCAN's volumes for metals with moments on plutonium ran from 6% too small to 10% too large. An order of the 5f electrons can distort a crystal far more here than it really does: in our tests it strained a cubic one by 3.5%.", "The ground state's moments on plutonium are the spins alone, without the orbital moments that spin–orbit coupling brings. The real moments on plutonium, and their order, may be quite different, and in many such metals they vanish.", "Without a U, r²SCAN+rVV10 can turn an insulating oxide or halide with moments into a metal.", "r²SCAN+rVV10 can give a metal moments that are too large, or that the real one lacks, and can choose the wrong order."], "caution": "The crystal's structure or ground state is in some doubt; see the notes after the results.", "structure": {"cell": {"a": 14.347, "b": 8.213, "c": 5.456, "beta": 91}, "sites": [["Pu", "2a", 0, 0, 0], ["Pu", "4b", 0.2413, 0.2412, 0.9828], ["Cl", "2a", 0.3038, 0, 0.6752], ["Cl", "2a", 0.6666, 0, 0.2304], ["Cl", "2a", 0.8282, 0, 0.7321], ["Cl", "4b", 0.0804, 0.2293, 0.7017], ["Cl", "4b", 0.4087, 0.2505, 0.229], ["F", "2a", 0.1627, 0, 0.1301]], "relaxed_in": "r²SCAN+rVV10", "starting_structure": "a calculated one from the Alexandria database"}, "values": {"band_gap_eV": 0.14, "gap_type": "indirect", "valence_top_at": "zone-boundary point k = (0.5, 0.5, −0.5)", "conduction_bottom_at": "near k = (1, 0.32, 0)", "least_direct_gap_eV": 0.19, "least_direct_gap_at": "near k = (0, 0.61, 0.02)", "band_gap_with_spin_orbit_eV": null}, "ground_state": {"method": "r²SCAN+rVV10", "program": "dft", "energy_above_hull_meV_per_atom": 165, "band_gap_eV": 0.0, "band_gap_with_spin_orbit_eV": 0.0, "magnetic_order": "ferromagnetic", "kind_of_order_is_decided_in_this_method": false}, "notes_on_the_results": {"notes": ["Both edges belong to the majority spin.", "The remaining notes are on the crystal's structure and ground state.", "The crystal's relaxation began in space group P3m1 with 11 atoms in the primitive cell, and didn't keep that symmetry.", "The magnetic order is undecided, since an order that lay near or below parallel spins in rougher runs has no final run on this structure.", "The ground state's Fermi level lies about 0.1 eV above a gap of about 0.4 eV, with 1 electron between them for every 11 atoms. DFT can miss strong correlation in the 5f bands of plutonium, so the real states at the Fermi level may be quite different."]}, "run_times": {"this_property": ["HSE06 single point with band energies, 4 runs (11 atoms, 48 k-points, spin-polarised): from 76 min (bands at 9 k-points) to 2.3 h (bands at 15 k-points) on 16 vCPUs (Intel Xeon), summing to 7.3 h.", "HSE06 single point with band energies (11 atoms, 48 k-points, bands at 6 k-points, spin-polarised): 4.2 h on 32 vCPUs (Intel Xeon).", "PBEsol+U single point, 2 runs (11 atoms, 9 k-points, spin-polarised): 15 to 44 s each on 4 vCPUs (Intel Xeon).", "PBEsol+U search for the lowest filling of the orbitals (11 atoms, 9 k-points, spin-polarised, light settings): 89 s on 4 vCPUs (Intel Xeon).", "Together these used 250 vCPU-hours."]}}